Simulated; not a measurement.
{"formula": "Sr2BN2F", "space_group": "Pnma", "property": "point defect", "of": {"defect": "Sr vacancy", "site": ["Sr", "4c", 0.1767, 0.25, 0.5201]}, "method": {"name": "HSE06 supercell at one k-point, with the atoms held where r²SCAN left them after a search in PBEsol, and corrected for its size", "program": "VASP 6.6.1, with our DFT code for the band gap and the permittivities, and pydefect 0.10.1 for the correction", "known_error": "This sort of defect wasn't checked systematically, but donors' levels deeper than 0.1 eV were 0.3 eV from measured ones on average, and anion vacancies' 0.5 eV; it binds localised holes less deeply than our study in r²SCAN, by up to 2 eV in the widest gaps."}, "notes": ["Only the nearest neighbours are listed, so longer bonds may be left out.", "The remaining notes are on the crystal's structure and ground state.", "The gap in r²SCAN is typically 20 to 30% too narrow, by our tests."], "caution": "Some of these results are doubtful; see the notes after them.", "values": {"host_band_gap_eV": 3.74, "stable_charges": null, "transition_levels": [{"charges": "+2/+1", "above_valence_band_eV": null, "below_conduction_band_eV": null}, {"charges": "+1/-1", "above_valence_band_eV": null, "below_conduction_band_eV": null}, {"charges": "-1/-2", "above_valence_band_eV": 0.65, "below_conduction_band_eV": 3.09}]}, "structure": {"cell": {"a": 9.865, "b": 3.908, "c": 10.197}, "sites": [["Sr", "4c", 0.0262, 0.25, 0.1616], ["Sr", "4c", 0.1767, 0.25, 0.5201], ["B", "4c", 0.2289, 0.25, 0.8276], ["N", "4c", 0.1472, 0.25, 0.9337], ["N", "4c", 0.3173, 0.25, 0.7293], ["F", "4c", 0.4538, 0.25, 0.1005]], "relaxed_in": "r²SCAN", "starting_structure": "a measured one from the Crystallography Open Database"}, "ground_state": {"method": "r²SCAN", "program": "our DFT code", "energy_above_hull_meV_per_atom": 0, "magnetic_order": "none"}, "notes_on_the_results": {"notes": ["Charges from +2 to −2 were calculated, in a supercell of 72 atoms whose images lie 9.9 Å apart. There, at one mean-value k-point, away from Γ, VASP relaxed 26 defect structures with PBEsol, and then, with r²SCAN, the best at each charge that the defect held. A relaxation stops, often at its first step in the second functional, once it is predicted to gain under 4 meV more in the first or 8 meV in the second, and that gain is counted. One that runs out of steps may have up to 50 meV left. The size correction (after Kumagai and Oba) uses a static permittivity of 9.4 to 10.4 by axis. Of two sites it is on the one that is lowest at a charge of −2, by 0.49 eV in PBEsol. Its other charges were started only there, and on another site its levels may differ.", "VASP then ran HSE06 on four of the defect's structures and on the perfect cell, with the atoms held. Those are the states that were stable in r²SCAN or might become so, and the hybrid hasn't tested any other charge. The valence-band top is the perfect cell's highest level, moved by r²SCAN's step from its k-point to the true top, and the gap of 3.7 eV is HSE06's by our DFT code.", "As the Fermi level rises through the gap, the defect's charge seems to go from +2 to +1, then −1, then −2. (+2/+1) isn't settled, and came out 0.27 eV above the valence-band top and 3.47 eV below the conduction-band bottom. (+1/−1) isn't settled: at a charge of 0, a further hole may well be held like the one before it, but this method can't show by how much. Whatever that state's energy, the charges +1 and −1 cross 0.46 eV above the valence-band top and 3.28 eV below the conduction-band bottom, so the acceptor level is at least that deep. The charge of +1 may not be stable at all, since the state at a charge of 0 may lie lower. (−1/−2) lies 0.65 eV above the valence-band top and 3.09 eV below the conduction-band bottom.", "Counting from the valence-band top, the study from r²SCAN's energies, in the same gap, has (+2/0) not settled; (0/−1) not settled; (−1/−2) at 1.26 eV. That study's energy at a charge of −1 isn't plain r²SCAN's, whose self-interaction tends to spread a carrier. The trapped hole's energy is taken from its orbital, as calculated in the same structure without that carrier. Not all of that study's levels are settled.", "At a charge of −2, its 3 nearest F (at first 2.48 to 2.52 Å away) move about 0.3 Å outwards, its 3 nearest N (at first 2.54 to 2.76 Å away) move by 0.2 to 0.7 Å outwards, and its 2 nearest B (at first 2.92 Å away) move about 0.05 Å outwards. At a charge of −1, with one unpaired electron and 76% of the atoms' spin on two N, its 3 nearest F (at first 2.48 to 2.52 Å away) move about 0.3 Å outwards, its 3 nearest N (at first 2.54 to 2.76 Å away) move by 0.1 to 0.6 Å outwards, and its 2 nearest B (at first 2.92 Å away) move by under 0.05 Å on average. At a charge of +1, with one unpaired electron and 91% of the atoms' spin on four N, one N atom nearby moves 1.3 Å towards the site, and then has 1 N at 1.33 Å and 1 B at 1.39 Å, while 3 other N atoms move 0.7 to 1.1 Å towards the site. At a charge of +2, one N atom nearby moves 1.9 Å towards the site, and then has 1 B at 1.42 Å and 2 N at 1.46 Å, while one other N atom moves 1.5 Å towards the site.", "At a charge of +1, HSE06 leaves a force of 0.7 eV/Å, net of any in the perfect cell, on an atom, so that state might gain up to some tenths of an eV by relaxing. With self-interaction taken out, the study in r²SCAN traps a hole 1.26 eV from the valence-band top, at a charge of −1. Methods can differ by half an eV or more on such a carrier, even on one structure.", "At a charge of 0 or above, the vacancy's holes can bond the anions around it in many ways. So further starting structures brought those anions together, or moved one towards the empty site. The most promising new structures, if any, were also relaxed in r²SCAN, and count where it finds them clearly lower. A still lower one isn't ruled out. That near the valence-band top, and at so high a charge, (+2/+1) may not lie in the gap at all, given the error of the correction for the cell's size.", "HSE06 often makes so wide a gap too narrow, by a few tenths of an eV or, in the widest, by over 2 eV, so levels may lie further from one edge or both than is given, and one just inside the true gap may be missed."]}, "run_times": {"this_property": ["Our DFT code, r²SCAN single point (24 atoms, 24 k-points): 14 s on 4 vCPUs (AMD EPYC).", "Our DFT code, HSE06 single point (24 atoms, 12 k-points): 58 s on 16 vCPUs (AMD EPYC).", "Our DFT code, r²SCAN single point with band energies (24 atoms, 48 k-points, bands at 4 k-points): 24 s on 4 vCPUs (AMD EPYC).", "Our DFT code, r²SCAN DFPT Γ-point phonons, permittivity and Born charges with their ground state (24 atoms, 24 k-points, further k-points of its own for the field's response): 51 s on 16 vCPUs (AMD EPYC).", "pydefect, finite-size charge corrections, 35 runs: 2 to 6 s each on 4 vCPUs, summing to 90 s.", "Its runs, timed or not, include those on the perfect crystal, and the semilocal search for the defect's structures."]}}